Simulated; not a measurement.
{"formula": "Te2Se", "space_group": "P6_3mc", "property": "point defect", "of": {"defect": "Br on Se's site"}, "method": {"name": "HSE06 supercell at one k-point, with the atoms held where r²SCAN+rVV10 left them after a search in PBEsol, and corrected for its size", "program": "VASP 6.6.1, with our DFT code for the band gap and the permittivities, and pydefect 0.10.1 for the correction"}, "notes": ["Charges from +1 to −1 were calculated, in a supercell of 48 atoms whose images lie 10.8 Å apart. There, at one mean-value k-point, away from Γ, VASP relaxed twelve defect structures with PBEsol, and then, with r²SCAN+rVV10, the best at each charge that the defect held. A relaxation stops, often at its first step in the second functional, once it is predicted to gain under 4 meV more in the first or 8 meV in the second, and that gain is counted. One that runs out of steps may have up to 50 meV left. The size correction (after Kumagai and Oba) uses a static permittivity of 18 to 194 by axis.", "Only the nearest neighbours are listed, so longer bonds may be left out.", "A shallow level's depth isn't the hybrid's own, since the model takes its mass and permittivity from the study in r²SCAN.", "The remaining notes are on the crystal's structure and ground state.", "Without spin–orbit coupling, a narrow gap in r²SCAN+rVV10 of a compound of Sb, Te, Hg or Tl can be too wide as well as too narrow.", "With spin–orbit coupling a gap in r²SCAN+rVV10 is usually too narrow, so it needn't be nearer the real one than the gap without."], "values": {"host_band_gap_eV": 0.8, "stable_charges": [1, 0], "transition_levels": [{"charges": "+1/0", "above_valence_band_eV": 0.8, "below_conduction_band_eV": 0.0, "kind": "shallow donor"}]}, "structure": {"cell": {"a": 4.07, "c": 12.738}, "sites": [["Te", "2a", 0, 0, 0], ["Te", "2b", "1/3", "2/3", 0.1472], ["Se", "2b", "1/3", "2/3", 0.7738]], "relaxed_in": "r²SCAN+rVV10", "starting_structure": "a calculated one from the Open Quantum Materials Database"}, "ground_state": {"method": "r²SCAN+rVV10", "program": "our DFT code", "energy_above_hull_meV_per_atom": 56, "magnetic_order": "none"}, "notes_on_the_results": {"notes": ["VASP then ran HSE06 on three of the defect's structures and on the perfect cell, with the atoms held. Those are the states that were stable in r²SCAN or might become so, and the hybrid hasn't tested any other charge. The valence-band top is the perfect cell's highest level, moved by r²SCAN's step from its k-point to the true top, and the gap of 0.8 eV is HSE06's by our DFT code. These values leave out spin–orbit coupling, which narrows the ground state's gap by 0.31 eV.", "As the Fermi level rises through the gap, the defect's charge goes from +1 to 0. (+1/0) is shallow: no deeper state of its electron was found, and a hydrogen-like model with a calculated band mass of 0.17 free-electron masses binds it by under 0.01 eV. No negative state was found to be stable in the gap (though the crossing (+1/−1) lies only 0.25 eV inside the conduction band).", "Counting from the valence-band top, the study from r²SCAN+rVV10's energies, in the same gap, has (+1/0) shallow, under 0.01 eV from the conduction-band bottom by a hydrogen-like model.", "At a charge of +1, it has 6 Te at 3.07 to 3.66 Å, where Se had 6 Te at 2.85 to 3.72 Å.", "The remaining notes are on the crystal's structure and ground state.", "The crystal's relaxation began in space group Cmc2_1 with 6 atoms in the primitive cell, and ended within 0.03 Å of the higher symmetry of space group P6_3mc.", "The crystal lies 56 meV per atom above another structure of this formula, one from our own calculations in space group C2, whose strongest bonds, judged by their lengths, form chains."], "on_the_method": {"known_error": "Twenty donors' levels were 0.13 eV from measured ones on average, but the eight deeper than 0.1 eV were 0.3 off and the worst 1.2."}}, "run_times": {"this_property": ["Our DFT code, r²SCAN single point, 2 runs (6 atoms): 11 s (48 k-points) and 18 s (243 k-points) on 4 vCPUs (AMD EPYC).", "Our DFT code, r²SCAN single point with band energies, 4 runs (6 atoms, 128 k-points): from 14 s (bands at 10 k-points) to 35 s (bands at 147 k-points) on 4 vCPUs (AMD EPYC), summing to 93 s.", "Our DFT code, HSE06 single point with band energies (6 atoms, 96 k-points, bands at 9 k-points): 2.6 min on 16 vCPUs (AMD EPYC).", "Our DFT code, r²SCAN single point with band energies (6 atoms, 96 k-points, bands at 4 k-points): 12 s on 4 vCPUs (AMD EPYC).", "Our DFT code, r²SCAN DFPT Γ-point phonons, permittivity and Born charges with their ground state (6 atoms, 243 k-points, 784-point k-mesh for the density and further k-points of its own for the field's response): 1.7 min on 16 vCPUs (AMD EPYC).", "pydefect, finite-size charge corrections, 15 runs: 2 to 3 s each on 4 vCPUs (AMD EPYC), summing to 41 s.", "Its runs, timed or not, include those on the perfect crystal, and the semilocal search for the defect's structures."]}}